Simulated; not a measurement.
{"formula": "La6IrZn5", "space_group": "Cmmm", "property": "optical response and colour of a metal", "method": {"name": "r²SCAN", "program": "our DFT code", "known_error": "In our tests on 21 metals, its reflectance near 633 nm missed the measured one by 4 percentage points in the median, but by 19 to 28 in copper, TiN and AuAl₂, and in an earlier test by 38 in VN."}, "notes": ["The spectrum is that of independent particles, without local fields or spin–orbit coupling. The free electrons' damping isn't calculated, but taken as 0.1 eV. The transitions between bands are smeared by 0.1 eV, and their lifetimes, which would smooth peaks and dips, are left out.", "A reflectance is a flat surface's at normal incidence, and the colour is that of its mirror reflection in daylight. They and ε are means over polarisations. The film is free-standing and has that mean ε, and the sunlight is AM1.5G. The sphere is far smaller than the wavelength, and a value for a range is a mean over photon energy. The dip is the lowest clear local minimum from 390 to 750 nm, and its place is only rough.", "r²SCAN misplaces the f levels of La, so the transitions from or to them are unreliable.", "The lowest plasmon is taken as the first energy at which ε₁ rises through zero with an ε₂ under 2, or under 5 if that zero is sharp. The strongest peak of energy loss can lie far higher. Over 8 eV ε₁ often grazes zero, so the plasmon can be many eV wide, and another zero could have counted. Its energy hasn't been tested against measurement."], "values": {"unscreened_plasma_energy_of_free_electrons_eV": 3.21, "least_unscreened_plasma_energy_over_polarisations_eV": 3.14, "polarisation_of_plasmon_and_onset": "none, as they are those of the mean ε", "lowest_plasmon_eV": 11.78, "interband_onset_eV": null, "reflectance_percent": {"450 nm": 59, "550 nm": 61, "633 nm": 58, "650 nm": 58}, "permittivity_at_633_nm": {"ε1": -3.1, "ε2": 23}, "dip_in_reflectance": {"wavelength_nm": 700, "reflectance_percent": 57}, "interband_ε2": {"0.5 eV": 72, "0.75 eV": 46, "1 eV": 33, "1.25 eV": 28, "1.5 eV": 23, "2 eV": 23, "3 eV": 9.2, "5 eV": 7.5}, "plasmonic_quality_−ε1/ε2_at_633_nm": 0.14, "colour_CIELAB": {"L*": 82, "a*": -3, "b*": 1, "C*": 3}, "sunlight_absorbed_by_an_opaque_piece_percent": 38, "daylight_through_a_10_nm_film_percent": 21, "width_of_hyperbolic_range_eV": 0.0, "absorption_of_a_small_sphere_in_water_um2_per_um3": {"400 to 700 nm": 18, "700 to 1350 nm": 5.5}, "mean_interband_ε2_from_800_to_2500_nm": 37}, "structure": {"cell": {"a": 5.262, "b": 15.806, "c": 7.45}, "sites": [["La", "4k", 0, 0, 0.2364], ["La", "8n", 0, 0.3429, 0.2431], ["Ir", "2b", 0.5, 0, 0], ["Zn", "2c", 0.5, 0, 0.5], ["Zn", "4i", 0, 0.1807, 0], ["Zn", "4j", 0, 0.1753, 0.5]], "relaxed_in": "r²SCAN", "starting_structure": "a calculated one from the Alexandria database"}, "ground_state": {"method": "r²SCAN", "program": "our DFT code", "energy_above_hull_meV_per_atom": 29, "magnetic_order": "none"}, "repeats": [{"of": "a metal's optical spectrum", "report": ["Where the record gives no value, any figure that this repeat has for it isn't a value either.", "Optical spectrum by independent particles, in VASP with r²SCAN, on the structure that r²SCAN relaxed in our DFT code, without local fields or spin–orbit coupling. It takes from our DFT code what the highest bands add to ε₁. The free electrons' damping isn't calculated, but taken as 0.1 eV. VASP smears the transitions by 0.25 eV, against 0.1 in our DFT code, so more of the lowest ones' absorption can show at 0.5 eV.", "The free electrons' plasma energy is 3.14 eV (3.4 along a, 3.0 along b and 3.0 along c). The plasmon is given for light polarised along a, where the crystal conducts best. With the other transitions, the lowest plasmon lies at 11.74 eV, where that polarisation's ε₁ rises through zero and ε₂, with the free electrons' part, is 0.52.", "The transitions between bands give a mean ε₂ of 92 at 0.5 eV, 36 at 1 eV, 22 at 2 eV, 9.3 at 3 eV and 7.3 at 5 eV. For light polarised along a, their ε₂ is already over 1 at 0.3 eV, the lowest energy that is looked at, so no onset is given. A clear window, in which it stays under 1 just above the plasmon, is looked for only where the plasmon lies under 5 eV.", "At 633 nm (1.96 eV) the mean ε is −3.3 + 23i, so that −ε₁/ε₂ is 0.15, and a flat surface reflects 58%, as a mean over polarisations.", "It reflects 58% at 450 nm, 60% at 550 nm and 58% at 650 nm. In daylight that is a lightness L* of 82, with a* = −2 (red is positive and green negative) and b* = 2 (yellow is positive and blue negative), for a chroma of 3.", "An opaque piece absorbs 38% of sunlight (AM1.5G), and a free film 10 nm thick, with its ε averaged over directions, would pass 22% of daylight.", "A sphere of it in water, far smaller than the wavelength, has a cross-section for absorption, in μm² for each μm³, of 18 from 400 to 700 nm and 5.5 from 700 to 1350 nm, as means over photon energy. It has no strong, clear peak between 0.5 and 5 eV, but rises to 71 by 5 eV. The sphere's plasmon needs ε₁ near −3.5 and a small ε₂.", "From 800 to 2500 nm the transitions between bands give a mean ε₂ of 40. Within that range their ε₂ is 92 at 0.5 eV, 48 at 0.75 eV, 36 at 1 eV, 28 at 1.25 eV and 23 at 1.5 eV.", "Between 0.3 and 8 eV, ε₁ has opposite signs for two polarisations over no range that is 0.05 eV wide, so it isn't hyperbolic.", "These values are from the mean of the spectra on several k-meshes, whose plasma energies are 3.0, 3.2 and 3.2 eV."]}], "notes_on_the_results": {"notes": ["The free electrons' plasma energy is 3.21 eV (3.3 along a, 3.2 along b and 3.1 along c). With the transitions between bands, the lowest plasmon lies at 11.78 eV, where the mean ε₁ rises through zero and ε₂, with the free electrons' part, is 0.48.", "The mean ε₂ of the transitions between bands is already over 1 at 0.3 eV, the lowest energy that is looked at, so no onset is given. A clear window, in which it stays under 1 just above the plasmon, is looked for only where the plasmon lies under 5 eV.", "At 633 nm, depending on the polarisation, it reflects 59% along a, 57% along b and 59% along c, a contrast of 3 points by the unrounded values.", "The absorption of a small sphere of it in water has no strong, clear peak between 0.5 and 5 eV, but rises to 68 μm² per μm³ by 5 eV. The sphere's plasmon needs ε₁ near −3.5 and a small ε₂."]}, "run_times": {"this_property": ["Our DFT code, r²SCAN single point with independent-particle optics (12 atoms, 192 k-points, 96-point k-mesh for the optics, 237 bands, k·p interpolation between the k-points): 3.2 min on 4 vCPUs (AMD EPYC)."]}}